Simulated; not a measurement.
{"formula": "Ba3Pu4O12", "space_group": "Im-3", "property": "refractive index and optical absorption", "method": {"name": "r²SCAN by independent particles, moved to HSE06's gap, without excitons, local fields, phonons or spin–orbit coupling", "program": "dft", "known_error": "We have no test on magnets, and in our tests on 54 other crystals with direct gaps over 1.2 eV, it missed the refractive index measured below the gap by 3% on average."}, "notes": ["Spin–orbit coupling, which is left out, splits a partly filled f shell, and may change the gap and this spectrum markedly.", "The onsets share the error of HSE06's gap. We have no test on such magnets, and in our tests on four magnetic dioxides of actinides HSE06 missed the measured gap by 0.3 eV on average.", "The remaining notes are on the crystal's structure and ground state.", "A partly filled 5f shell has several states in r²SCAN, and a calculation can end in one that is up to 0.1 eV per atom above the lowest, with another gap and another ranking of the magnetic orders.", "r²SCAN puts the filled 5f levels of plutonium too high and the empty ones too low, so the real gap may be much wider than r²SCAN's, as it was by 1.5 to 2 eV in our tests of three dioxides.", "With spin–orbit coupling a gap in r²SCAN is usually too narrow, so it needn't be nearer the real one than the gap without.", "r²SCAN can choose the wrong magnetic order, or give one to a crystal that really has none."], "caution": "Some of these results are doubtful; see the notes after them.", "values": {"refractive_index_at_long_wavelengths": 2.19, "electronic_permittivity": 4.78, "refractive_index_at_589_nm": 2.35, "abbe_number": null, "onset_of_direct_absorption_at_1_per_μm_eV": 2.52, "onset_above_band_gap_eV": 0.11, "onset_of_direct_absorption_at_10_per_μm_eV": 2.83, "direct_absorption_at_589_nm_per_μm": 0, "efficiency_of_an_ideal_solar_cell_0.5_μm_thick_by_direct_absorption_percent": 8.7}, "structure": {"cell": {"a": 8.664}, "sites": [["Ba", "6b", 0, 0.5, 0.5], ["Pu", "8c", 0.25, 0.25, 0.25], ["O", "24g", 0, 0.2427, 0.2788]], "relaxed_in": "r²SCAN", "starting_structure": "a calculated one from the Alexandria database"}, "ground_state": {"method": "r²SCAN", "program": "dft", "energy_above_hull_meV_per_atom": 56, "magnetic_order": "antiferromagnetic"}, "notes_on_the_results": {"notes": ["Every transition is moved up by 1.71 eV, which makes the least direct gap 2.47 eV, as in HSE06. The band gap in HSE06 is 2.42 eV, and without phonons nothing is absorbed between the two.", "The transition across r²SCAN's least direct gap, at N, is forbidden or nearly so: its Kane energy 2|p|²/m is under 0.01 eV. No transition at that point up to 3.0 eV higher has a mean Kane energy of 1 eV.", "Some polarisation reaches 1 per μm at 2.50 eV, and at 2.87 eV all of them do, a spread of 0.37 eV. In between, the strongest absorption falls back to 0.00 per μm, at 2.70 eV.", "Up to 9 eV, the mean ε₂, smoothed by 0.1 eV, has peaks of 4.9 at 2.9 eV, 1.6 at 3.5 eV and 4.7 at 6.9 eV.", "The mean index rises by 0.2588 from 656 to 486 nm, for an Abbe number of 5.2, which doesn't count, since the crystal absorbs at or near those wavelengths.", "Sunlight (AM1.5G) offers 7.3 mA/cm² above the band gap of 2.42 eV, of which a film 500 nm thick on a mirror, with no reflection at its front, absorbs 4.5 by direct transitions. With only the radiative loss of a perfect absorber with that gap, a film's efficiency would be 8.7%. That is as uncertain as the absorption near the edge.", "The shift exceeds the gap that it corrects, so the strength of the absorption near the edge is uncertain. Where that absorption is strong, the index is uncertain too, even at long wavelengths. In a magnet one shift for all transitions is crude, and those within an ion's own shell, which colour many such crystals, are missing. Its magnetic order, with its orbitals, has less symmetry than the given structure, and so adds to any difference between polarisations. Domains, or warmth, would average that part out. With Pu, spin–orbit coupling could lower the edge by anything from almost nothing to about 1.2 eV, and no value from this spectrum is corrected for that. If p, d or f levels of Pu form a band edge, spin–orbit coupling mixes them, which can brighten a weak or forbidden transition, though not one that parity forbids, and can shrink the spread between polarisations. r²SCAN misplaces the f levels of Pu, so the transitions from or to them are unreliable.", "The order of its spins splits polarisations that the given structure makes alike, so the spread of the onsets is unsure, and the birefringence may owe something to that order.", "The remaining notes are on the crystal's structure and ground state.", "The ground state's moments on plutonium are the spins alone, without the orbital moments that spin–orbit coupling brings. The real moments on plutonium, and their order, may be quite different, or they may vanish.", "A distortion to a lower symmetry strains the crystal by up to 0.6% and shifts atoms by up to 0.06 Å, which is averaged out in the structure that is given."]}, "run_times": {"this_property": ["HSE06 single point with band energies (19 atoms, 3×3×3 k-mesh, bands at 6 k-points, spin-polarised): 22 min on 16 vCPUs (Intel Xeon).", "PBEsol+U single point, 2 runs (19 atoms, 2×2×2 k-mesh, spin-polarised): 47 to 61 s each on 4 vCPUs.", "PBEsol+U search for the lowest filling of the orbitals (19 atoms, 2×2×2 k-mesh, spin-polarised, light settings): 5.1 min on 4 vCPUs (Intel Xeon).", "HSE06 single point with band energies, with its SCF unconverged, 2 runs (19 atoms, 3×3×3 k-mesh, bands at 9 k-points, spin-polarised): 4.6 to 5.6 min each on 16 vCPUs (Intel Xeon).", "r²SCAN single point with independent-particle optics, with its SCF unconverged (19 atoms, 108 k-points, 129 empty bands, spin-polarised): 6.2 min on 16 vCPUs (Intel Xeon).", "r²SCAN single point with independent-particle optics, 2 runs (19 atoms, 108 k-points, spin-polarised): 2.1 min (1 k-point for the optics, 89 empty bands) and 16 min (129 empty bands, k·p interpolation between the k-points) on 32 vCPUs (AMD EPYC).", "Together these used 20 vCPU-hours."]}}